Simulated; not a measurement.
{"formula": "YSnO2N", "space_group": "P6_3cm", "property": "orbital make-up of the electronic states", "method": {"name": "r²SCAN, with Löwdin's projections of the states", "program": "our DFT code", "known_error": "In our tests on 61 crystals, our DFT code and VASP agreed within 0.05 eV on a centre and 1 point on a share nine times in ten, but another choice of orbitals often changes a share by 10 to 60% of itself, and typically moves a centre by 0.1 eV, or by 0.3 for an early metal's d and 0.7 for a metal's p."}, "notes": ["Our DFT code projects the states on free atoms' orbitals, made orthogonal by Löwdin's method, and our own script averages over energy, so counts and shares are approximate.", "A shell's centre is the mean energy of the middle 80% of its filled states, over all its element's atoms, and its marks are the means around their 10% and 90% points. Its count includes its share of the bonds, so a formally empty shell has one too.", "What a shell has below the lowest energy that is counted, as in the 2s bands of N, O and F, is left out, so its count can be short.", "Energies are from the valence-band top, and states are counted down to −12 eV, or −17 for Sn 5s. A shell may have gaps between its marks, so its centre is a mean and needn't be a level. Weight in a distant band can pull a mark far out, and the centre too.", "The shares of the highest filled and the lowest empty state are means over any states that are degenerate with them. Those within 0.3 eV can differ, since a flatter band nearby can outweigh that state.", "The rest of the states lies in shells that aren't named, such as most elements' outer s, or in no orbital, as between the atoms. At the lowest empty state it is so large that the named shells are a poor description. Most metals' empty p shells aren't projected on, so their neighbours' counts and shares take in part of that weight.", "The d shell of Y is wide enough to take in part of the neighbours' states, so its weight in the filled states can be too high.", "These states are calculated without spin–orbit coupling, which would split Sn 5p.", "The remaining notes are on the crystal's structure and ground state.", "The gap in r²SCAN is typically 20 to 30% too narrow, by our tests."], "values": {"filled_shells": {"Y 4d": {"electrons_per_atom": 1.2, "centre_eV": -2.47, "lower_mark_eV": -4.3, "upper_mark_eV": -0.7}, "Sn 5s": {"electrons_per_atom": 0.9, "centre_eV": -7.29, "lower_mark_eV": -14.9, "upper_mark_eV": -3.8}, "Sn 5p": {"electrons_per_atom": 1.1, "centre_eV": -3.25, "lower_mark_eV": -4.9, "upper_mark_eV": -1.3}, "O 2p": {"electrons_per_atom": 5.0, "centre_eV": -2.04, "lower_mark_eV": -3.9, "upper_mark_eV": -0.6}, "N 2p": {"electrons_per_atom": 4.3, "centre_eV": -1.9, "lower_mark_eV": -5.6, "upper_mark_eV": -0.2}}, "shares_within_0.3_eV_of_the_valence_band_top_percent": {"N 2p": 57, "O 2p": 34, "Y 4d": 5, "Sn 5p": 1, "the rest": 3}, "shares_within_0.3_eV_of_the_conduction_band_bottom_percent": {"Sn 5s": 36, "O 2p": 14, "N 2p": 12, "Sn 5p": 2, "Y 4d": 1, "the rest": 36}, "shares_of_the_highest_filled_state_percent": {"N 2p": 53, "O 2p": 40, "Y 4d": 4, "Sn 5p": 1, "the rest": 3}, "shares_of_the_lowest_empty_state_percent": {"Sn 5s": 36, "N 2p": 12, "O 2p": 12, "Y 4d": 1, "the rest": 40}}, "structure": {"cell": {"a": 6.196, "c": 12.369}, "sites": [["Y", "2a", 0, 0, 0], ["Y", "4b", "1/3", "2/3", 0.0381], ["Sn", "6c", 0.3335, 0, 0.2718], ["O", "6c", 0.3048, 0, 0.102], ["O", "6c", 0.3626, 0, 0.4396], ["N", "2a", 0, 0, 0.2996], ["N", "4b", "1/3", "2/3", 0.2469]], "relaxed_in": "r²SCAN", "starting_structure": "a calculated one from the Open Quantum Materials Database"}, "ground_state": {"method": "r²SCAN", "program": "our DFT code", "energy_above_hull_meV_per_atom": 31, "magnetic_order": "none"}, "run_times": {"this_property": ["Our DFT code, r²SCAN single point with density of states (30 atoms, 75 k-points, 605-point k-mesh for the density of states): 74 s on 16 vCPUs (AMD EPYC)."]}}